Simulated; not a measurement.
{"formula": "AuScSnSeS2", "space_group": "Cmcm", "property": "surface energy and band edges", "of": {"face": "(0 1 1)", "termination": "Se, with S at 0.42 Å beneath it as cut"}, "method": {"name": "r²SCAN on a slab", "program": "dft"}, "notes": ["The cut breaks 3.0 Au–S (2.35 Å), 3.0 Sc–Se (2.66 Å) and 3.0 Sn–S (2.96 Å) bonds per nm², for the two new faces together.", "The slab is bare and stoichiometric. A learned potential (PET-OMat) chose its cut and starting positions, from which r²SCAN relaxed it, with its middle held.", "The values leave out spin–orbit coupling."], "caution": "Some of these results are doubtful; see the notes after them.", "values": {"surface_energy_J_per_m2": null, "ionisation_energy_eV": null, "electron_affinity_eV": null}, "structure": {"cell": {"a": 3.881, "b": 14.082, "c": 10.241}, "sites": [["Au", "4c", 0, 0.3474, 0.25], ["Sc", "4a", 0, 0, 0], ["Sn", "4c", 0, 0.6922, 0.25], ["Se", "4c", 0, 0.0521, 0.25], ["S", "8f", 0, 0.3757, 0.0234]], "relaxed_in": "r²SCAN", "starting_structure": "a calculated one from the Open Quantum Materials Database", "slab": {"atoms": 60, "thickness_A": 20.7, "surface_cell": {"a": 3.88, "b": 17.41, "gamma": 90.0}}}, "ground_state": {"method": "r²SCAN", "program": "dft", "energy_above_hull_meV_per_atom": 82, "magnetic_order": "none"}, "notes_on_the_results": {"notes": ["More than 3.5 Å below the face, neighbouring atoms move 0.6 Å against each other as the slab relaxes, so it may no longer be a piece of this crystal. So its figures are unreliable, and none is given as a value.", "The remaining notes are on the crystal's structure and ground state.", "In r²SCAN, a gap as narrow as this crystal's is often half the real one, or less."], "on_the_method": {"known_error": "None applies, since it gives no value."}}, "run_times": {"this_property": ["The learned potential PET-OMat, first guess at the structure, which DFT may not use (12 atoms): 11 s on 4 vCPUs (AMD EPYC).", "The learned potential PET-OMat, screening and relaxations of candidate slabs, 3 runs (at most 128 atoms): from 61 s (1 face) to 9.7 min (14 faces) on 16 vCPUs, summing to 13 min.", "r²SCAN relaxation in a fixed cell, 7 runs (cell with vacuum): from 18 s (24 atoms, 18 k-points, 6 steps) to 7.7 min (60 atoms, 30 k-points, 10 steps) on 16 vCPUs, summing to 18 min.", "r²SCAN single point, 3 runs: from 28 s (12 atoms, 120 k-points) to 55 s (24 atoms, 24 k-points, cell with vacuum) on 4 vCPUs (Intel Xeon), summing to 2.0 min.", "r²SCAN single point, 7 runs: from 13 s (24 atoms, 4×4×4 k-mesh) to 1.7 min (60 atoms, 56 k-points, cell with vacuum) on 16 vCPUs (Intel Xeon), summing to 6.9 min.", "r²SCAN single point with band energies, 2 runs (cell with vacuum): 44 s (36 atoms, 24 k-points, bands at 21 k-points) and 4.5 min (72 atoms, 16 k-points, bands at 20 k-points) on 16 vCPUs (Intel Xeon).", "r²SCAN single point with band energies, 2 runs (12 atoms, bands at 1 k-point): 12 s (81 k-points) and 15 s (80 k-points) on 4 vCPUs (Intel Xeon).", "HSE06 single point with band energies (12 atoms, 81 k-points, bands at 4 k-points): 61 s on 16 vCPUs (Intel Xeon).", "HSE06 single point (24 atoms, 10 k-points, cell with vacuum): 74 s on 16 vCPUs (Intel Xeon).", "Together these used 12 vCPU-hours.", "These runs were for 3 cuts of its faces together."]}}